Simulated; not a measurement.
{"formula": "SrZnAsH", "space_group": "P4/nmm", "property": "band gap", "method": {"name": "HSE06, without phonons or spin–orbit coupling, but for the values that name the coupling", "program": "dft", "known_error": "In our tests on 150 semiconductors to which it gave 1 to 4 eV, HSE06 missed the measured gap by 0.3 eV on average, and was up to about 1 eV too narrow in ionic ones."}, "notes": ["In our tests on 16 gaps under 4 eV, HSE06 with the coupling was 0.2 eV narrower than measured on average, and it can be 1 eV narrower in an ionic crystal."], "values": {"band_gap_eV": 1.38, "gap_type": "direct", "valence_top_at": "Z", "conduction_bottom_at": "Z", "least_direct_gap_eV": 1.38, "band_gap_with_spin_orbit_eV": 1.3}, "structure": {"origin_choice": 2, "cell": {"a": 4.105, "c": 8.965}, "sites": [["Sr", "2c", 0.25, 0.25, 0.3462], ["Zn", "2a", 0.75, 0.25, 0], ["As", "2c", 0.25, 0.25, 0.8287], ["H", "2b", 0.75, 0.25, 0.5]], "relaxed_in": "r²SCAN", "starting_structure": "a calculated one, made by putting other elements into a structure from the Materials Project or the Crystallography Open Database and relaxing it with the learned potential PET-OMat"}, "ground_state": {"method": "r²SCAN", "program": "dft", "energy_above_hull_meV_per_atom": 64, "band_gap_eV": 0.97, "magnetic_order": "none"}, "notes_on_the_results": {"notes": ["The gap with spin–orbit coupling is HSE06's, less the 0.08 eV that the coupling takes from the gap in r²SCAN on this structure.", "The remaining notes are on the crystal's structure and ground state.", "The crystal lies 64 meV per atom above another structure of this formula, one from Alexandria in space group P3m1."]}, "run_times": {"this_property": ["HSE06 single point with band energies (8 atoms, 147 k-points, bands at 1 k-point): 16 s on 16 vCPUs (Intel Xeon).", "r²SCAN+SOC single point with band energies (8 atoms, 64 k-points, with a search for the band edges over many further k-points): 9 s on 16 vCPUs (Intel Xeon).", "Together these used 6.7 vCPU-minutes.", "Of these, the runs added for a study of the band edges with spin–orbit coupling (methods run: r²SCAN+SOC) used 2.4 vCPU-minutes.", "A calculation may also rest on runs that weren't added for it."]}}